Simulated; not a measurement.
{"series": "Capture at the levels of Zn_Si–F_i in silicon", "what_changes": "the charge", "about": "These values are gathered from the members' own records, and the series may have further members that aren't given here. A pair of members is compared in the methods that have both. The methods disagree on it if two put it in opposite orders, each by more than any stated margin, and it's otherwise too close to tell if one is within that margin. Signs are counted likewise. A percentage is null where the mean size is within the margin. Agreement between methods doesn't show that they're right.", "quantities": [{"quantity": "the level above the valence band, in eV", "methods_and_checks": ["DFT, in supercells of 120 to 224 sites, with the screened hybrid HSE06, r²SCAN with 1/ε∞ of exact exchange (DD-r²SCAN), the middle-range hybrid HISS and plain r²SCAN. Each has its own band edges and its own curves, along the line between the two charges' minima. A small v is a vacancy. HSE06's levels passed their lab check, missing 55 measured ones, mostly in Si, Ge and GaN, by 0.13 eV on average (10% of the gap), while HISS's and r²SCAN's failed it. HSE06's differences within a host missed by 0.14 eV, nearly their own mean size, its only three in oxides were about 0.4 eV too shallow, and no gate oxide or silicon nitride was checked."], "members": [{"member": "(+1/0)", "note": "Its own record has further notes. It's outside the gap in r²SCAN.", "HSE06": 0.05, "DD-r²SCAN": 0.03, "HISS": 0.14, "r²SCAN": -0.1}, {"member": "(0/-1)", "HSE06": 0.45, "DD-r²SCAN": 0.43, "HISS": 0.61, "r²SCAN": 0.25}], "agreement": {"margin": 0.03, "all methods": {"on_each_pair's_order": {"disagree": 0}}, "DD-r²SCAN against HSE06": {"on_each_member's_sign": {"disagree": 0}, "on_each_pair's_order": {"disagree": 0}, "mean_difference": -0.02, "mean_absolute_difference_as_percent_of_the_mean_size": 8.0, "mean_absolute_difference_in_changes_between_members_as_percent_of_their_mean_size": 0.0}, "HISS against HSE06": {"on_each_member's_sign": {"agree": 2, "disagree": 0}, "on_each_pair's_order": {"disagree": 0}, "mean_difference": 0.125, "mean_absolute_difference_as_percent_of_the_mean_size": 50.0, "mean_absolute_difference_in_changes_between_members_as_percent_of_their_mean_size": 17.5}, "r²SCAN against HSE06": {"on_each_pair's_order": {"disagree": 0}, "mean_difference": -0.175, "mean_absolute_difference_as_percent_of_the_mean_size": 70.0, "mean_absolute_difference_in_changes_between_members_as_percent_of_their_mean_size": 12.5}}}, {"quantity": "the mean of the two charges' relaxation energies, in eV", "methods_and_checks": ["DFT, in supercells of 120 to 224 sites, with the screened hybrid HSE06, r²SCAN with 1/ε∞ of exact exchange (DD-r²SCAN), the middle-range hybrid HISS and plain r²SCAN. Each has its own band edges and its own curves, along the line between the two charges' minima. A small v is a vacancy. These missed their lab check: 20 in HSE06, mostly in GaN, were too large by 0.17 eV on average (53% of their mean), as an offset and not a factor, though changes within a host were good to 28%."], "members": [{"member": "(+1/0)", "note": "Its own record has further notes. HSE06's, DD-r²SCAN's and r²SCAN's rest on an extended curve.", "HSE06": 0.17, "DD-r²SCAN": 0.15, "HISS": 0.22, "r²SCAN": 0.07}, {"member": "(0/-1)", "HSE06": 0.18, "DD-r²SCAN": 0.16, "HISS": 0.23, "r²SCAN": 0.1}], "agreement": {"margin": 0.03, "all methods": {"on_each_member's_sign": {"agree": 2, "disagree": 0}, "on_each_pair's_order": {"agree": 0, "disagree": 0}}, "DD-r²SCAN against HSE06": {"on_each_member's_sign": {"agree": 2, "disagree": 0}, "on_each_pair's_order": {"agree": 0, "disagree": 0}, "mean_difference": -0.02, "mean_absolute_difference_as_percent_of_the_mean_size": 11.4, "mean_absolute_difference_in_changes_between_members_as_percent_of_their_mean_size": null}, "HISS against HSE06": {"on_each_member's_sign": {"agree": 2, "disagree": 0}, "on_each_pair's_order": {"agree": 0, "disagree": 0}, "mean_difference": 0.05, "mean_absolute_difference_as_percent_of_the_mean_size": 28.6, "mean_absolute_difference_in_changes_between_members_as_percent_of_their_mean_size": null}, "r²SCAN against HSE06": {"on_each_member's_sign": {"agree": 2, "disagree": 0}, "on_each_pair's_order": {"agree": 0, "disagree": 0}, "mean_difference": -0.09, "mean_absolute_difference_as_percent_of_the_mean_size": 51.4, "mean_absolute_difference_in_changes_between_members_as_percent_of_their_mean_size": null}}}, {"quantity": "the classical barrier to capturing an electron, in eV, where the level is in the gap and the curves give one under 2.5", "methods_and_checks": ["DFT, in supercells of 120 to 224 sites, with the screened hybrid HSE06, r²SCAN with 1/ε∞ of exact exchange (DD-r²SCAN), the middle-range hybrid HISS and plain r²SCAN. Each has its own band edges and its own curves, along the line between the two charges' minima. A small v is a vacancy. These missed their lab check: half of 16 in HSE06 were 0.12 to 2.3 eV where the measured activation energy is under 0.09, so a high one doesn't show that the real capture is slow."], "members": [{"member": "(+1/0)", "note": "Its own record has further notes. HSE06's and HISS's rest on an extended curve."}, {"member": "(0/-1)", "note": "HSE06's, DD-r²SCAN's, HISS's and r²SCAN's rest on an extended curve."}]}, {"quantity": "the classical barrier to capturing a hole, in eV, where the level is in the gap and the curves give one under 2.5", "methods_and_checks": ["DFT, in supercells of 120 to 224 sites, with the screened hybrid HSE06, r²SCAN with 1/ε∞ of exact exchange (DD-r²SCAN), the middle-range hybrid HISS and plain r²SCAN. Each has its own band edges and its own curves, along the line between the two charges' minima. A small v is a vacancy. These missed their lab check: half of 16 in HSE06 were 0.12 to 2.3 eV where the measured activation energy is under 0.09, so a high one doesn't show that the real capture is slow."], "members": [{"member": "(+1/0)", "note": "Its own record has further notes. DD-r²SCAN's rests on an extended curve.", "HSE06": 0.02, "DD-r²SCAN": 0.03, "HISS": 0.01}, {"member": "(0/-1)", "note": "HSE06's, DD-r²SCAN's and HISS's rest on an extended curve."}]}]}